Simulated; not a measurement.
{"formula": "Re3B", "space_group": "Cmcm", "property": "relaxed structure and ground state", "method": {"name": "optB88-vdW", "program": "VASP 6.6.1", "in_general": "The crystal is relaxed with density functional theory in VASP, a plane-wave PAW code, using optB88-vdW, a nonlocal van der Waals functional, with spin. DFT starts from a learned potential's guess (PET-MAD or PET-OMat) where that lies near the starting structure, and from the starting structure too where the guess goes far. A few collinear magnetic orders are tried wherever a moment survives, and the relaxation keeps the starting symmetry unless such an order lowers it. All this is at 0 K, for perfectly ordered crystals, without zero-point energy, spin–orbit coupling or a Hubbard U. VASP gives the energies, forces and stresses, and our own optimiser moves the atoms and the cell, with the stress corrected for the finite cutoff.", "caveats": ["This is the usual orthorhombic Re₃B. A monoclinic form has been made under high pressure, of which we have no coordinates."]}, "values": {"volume_Å3_per_atom": 12.59, "density_g_per_cm3": 18.78, "formation_energy_eV_per_atom": -0.168, "band_gap_eV": 0.0, "magnetic_order": "none"}, "structure": {"cell": {"a": 2.907, "b": 9.425, "c": 7.349}, "sites": [["Re", "4c", 0, 0.0759, 0.25], ["Re", "8f", 0, 0.3673, 0.0659], ["B", "4c", 0, 0.7541, 0.25]], "relaxed_in": "optB88-vdW", "starting_structure": "a measured one from the Crystallography Open Database", "before_relaxation": {"space_group": "Cmcm", "cell": {"a": 2.89, "b": 9.313, "c": 7.258}, "sites": [["Re", "4c", 0, 0.0738, 0.25], ["Re", "8f", 0, 0.3655, 0.062], ["B", "4c", 0, 0.756, 0.25]]}}, "measured": ["Measured at an unlisted temperature: a = 2.890 Å, b = 9.313 Å and c = 7.258 Å (Acta Chemica Scandinavica, 1960; COD 1511311). The relaxed volume is 3.1% larger. In the measured cell, the relaxed fractional coordinates put every atom within 0.04 Å of its measured place."], "notes_on_the_results": {"notes": ["Relaxed Re₃B: space group Cmcm, 8 atoms in the primitive cell, 12.59 Å³ per atom, 18.78 g/cm³", "Neighbours: Re1 has 2 B at 2.22 Å (82° apart) and 12 Re (8 at 2.79, 2 at 2.91 and 2 at 3.06 Å). Re2 has 3 B (2 at 2.25 and 1 at 2.59 Å, the nearest two 80° apart) and 11 Re at 2.68 to 3.06 Å. B has 8 Re (2 at 2.22, 4 at 2.25 and 2 at 2.59 Å).", "Formation energy: −0.168 eV per atom, from hcp Re (space group P6_3/mmc) and α-rhombohedral B (space group R-3m).", "Magnetism: no moments. No lower state came from starting with parallel spins.", "Band gap (optB88-vdW): none, so it is a metal. The density of states at the Fermi level, averaged over about 0.1 eV, is 0.57 per eV per atom."]}, "run_times": {"this_calculation": ["VASP, optB88-vdW single point, 4 runs (8 atoms): from 34 s (288 k-points, light settings) to 3.4 min (288 k-points, spin-polarised, light settings) on 16 vCPUs, summing to 6.8 min.", "The learned potential PET-OMat, finite-difference Hessian to precondition DFT's relaxation, 2 runs (8 atoms): 9 to 10 s each on 4 vCPUs (AMD EPYC).", "VASP, optB88-vdW relaxation, 2 runs (8 atoms): 3.2 min (432 k-points, 3 steps) and 3.3 min (192 k-points, 4 steps) on 16 vCPUs.", "VASP, optB88-vdW single point with band energies (8 atoms, 432 k-points, bands at 209 k-points): 3.5 min on 16 vCPUs (AMD EPYC).", "Together these used 4.5 vCPU-hours."]}}